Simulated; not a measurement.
{"formula": "Bi4O3(BO3)2", "space_group": "P2_1/c", "property": "orbital make-up of the electronic states", "method": {"name": "r²SCAN, with Löwdin's projections of the states", "program": "our DFT code", "known_error": "In our tests on 61 crystals, our DFT code and VASP agreed within 0.05 eV on a centre and 1 point on a share nine times in ten, but another choice of orbitals often changes a share by 10 to 60% of itself, and typically moves a centre by 0.1 eV, or by 0.3 for an early metal's d and 0.7 for a metal's p."}, "notes": ["Our DFT code projects the states on free atoms' orbitals, made orthogonal by Löwdin's method, and our own script averages over energy, so counts and shares are approximate.", "A shell's centre is the mean energy of the middle 80% of its filled states, over all its element's atoms, and its marks are the means around their 10% and 90% points. Its count includes its share of the bonds, so a formally empty shell has one too.", "What a shell has below the lowest energy that is counted, as in the 2s bands of N, O and F, is left out, so its count can be short.", "Energies are from the valence-band top, and states are counted down to −12 eV, or −17 for Bi 6s. A shell may have gaps between its marks, so its centre is a mean and needn't be a level. Weight in a distant band can pull a mark far out, and the centre too.", "The shares of the highest filled and the lowest empty state are means over any states that are degenerate with them. Those within 0.3 eV can differ, since a flatter band nearby can outweigh that state.", "The rest of the states lies in shells that aren't named, such as most elements' outer s, or in no orbital, as between the atoms.", "These states are calculated without spin–orbit coupling, which would split Bi 6p.", "The remaining notes are on the crystal's structure and ground state.", "With spin–orbit coupling a gap in r²SCAN is usually too narrow, so it needn't be nearer the real one than the gap without."], "caution": "The crystal's structure or ground state is in some doubt; see the notes after the results.", "structure": {"cell": {"a": 11.14, "b": 6.635, "c": 11.083, "beta": 90.89}, "sites": [["Bi", "4e", 0.0036, 0.0769, 0.1585], ["Bi", "4e", 0.1565, 0.5639, 0.0199], ["Bi", "4e", 0.3053, 0.0489, 0.9908], ["Bi", "4e", 0.492, 0.0167, 0.3467], ["B", "4e", 0.2518, 0.2346, 0.7661], ["B", "4e", 0.2754, 0.7423, 0.2453], ["O", "4e", -0.0003, 0.6036, 0.8946], ["O", "4e", 0.1165, 0.5996, 0.5041], ["O", "4e", 0.1595, 0.678, 0.2206], ["O", "4e", 0.1783, 0.2299, 0.8665], ["O", "4e", 0.2123, 0.1847, 0.1586], ["O", "4e", 0.3127, 0.7119, 0.8604], ["O", "4e", 0.3524, 0.7449, 0.6481], ["O", "4e", 0.3645, 0.1568, 0.7828], ["O", "4e", 0.421, 0.1547, 0.5135]], "relaxed_in": "r²SCAN", "starting_structure": "a measured one from the Crystallography Open Database"}, "values": {"filled_shells": {"Bi 6s": {"electrons_per_atom": 1.8, "centre_eV": -8.14, "lower_mark_eV": -10.1, "upper_mark_eV": -0.9}, "Bi 6p": {"electrons_per_atom": 1.3, "centre_eV": -3.65, "lower_mark_eV": -5.9, "upper_mark_eV": -1.3}, "B 2p": {"electrons_per_atom": 1.0, "centre_eV": -4.68, "lower_mark_eV": -6.3, "upper_mark_eV": -2.7}, "O 2p": {"electrons_per_atom": 5.0, "centre_eV": -2.88, "lower_mark_eV": -6.2, "upper_mark_eV": -0.8}}, "shares_within_0.3_eV_of_the_valence_band_top_percent": {"O 2p": 77, "Bi 6s": 15, "Bi 6p": 6, "the rest": 2}, "shares_within_0.3_eV_of_the_conduction_band_bottom_percent": {"Bi 6p": 68, "O 2p": 14, "Bi 6s": 2, "B 2p": 1, "the rest": 15}, "shares_of_the_highest_filled_state_percent": {"O 2p": 77, "Bi 6s": 15, "Bi 6p": 7, "the rest": 1}, "shares_of_the_lowest_empty_state_percent": {"Bi 6p": 69, "O 2p": 11, "Bi 6s": 2, "B 2p": 1, "the rest": 17}}, "ground_state": {"method": "r²SCAN", "program": "our DFT code", "energy_above_hull_meV_per_atom": 0, "magnetic_order": "none"}, "notes_on_the_results": {"notes": ["The remaining notes are on the crystal's structure and ground state.", "The ground state's band edges weren't searched for again with spin–orbit coupling, so its gap with that may be too wide.", "Without spin–orbit coupling, a wide gap in r²SCAN of an oxide of Bi is typically within about 10% of the measured edge of absorption."]}, "run_times": {"this_property": ["Our DFT code, r²SCAN single point with density of states (60 atoms, 36 k-points, 225-point k-mesh for the density of states): 3.5 min on 16 vCPUs (AMD EPYC)."]}}